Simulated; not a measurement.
{"title": "HCl splitting its H–Cl bond, from starts over InCl and As, on bare In₀.₅Ga₀.₅As(110) (after 1 HCl)", "sort": "a cation's further halogenation", "process": "chemical etching, by neutral molecules or atoms in a vacuum, with no ions, light or solvent", "equation": "*InCl + HCl(g) → *InCl–Cl + H (on 1 As)", "notation": "A star marks an atom that is bound to the rest of the solid, a dot a dangling bond, and (g) one molecule or atom in the gas. A cation is written with every halogen that touches it, shared ones included, and without its other anions, so that isn't its valence.", "surface": "bare In₀.₅Ga₀.₅As(110). The surface had already been through *In + *As + HCl(g) → *In–Cl + *As–H. Each earlier step gave the lowest such product that a search found, whatever its barrier.", "molecules": ["HCl, hydrogen chloride"], "series": [{"series": "A molecule parts over two of the surface's atoms (the etchant: HCl; the proton's relay: none; the earlier steps: 1 × HCl on one cation; the atoms to which its halves are drawn: a cation and As)", "what_changes": "the surface and its site", "here": "bare In₀.₅Ga₀.₅As(110); In and As"}, {"series": "A molecule parts over two of the surface's atoms (the etchant: HCl; the proton's relay: none; the surface: bare In₀.₅Ga₀.₅As(110); the atoms to which its halves are drawn: In and As; the earlier steps' gas: HCl)", "what_changes": "the number of earlier steps on that atom", "here": "1"}, {"series": "A molecule parts over two of the surface's atoms (the etchant: HX; the proton's relay: none; the surface: bare In₀.₅Ga₀.₅As(110); the earlier steps: 1 × HX on one In; the atoms to which its halves are drawn: In and As)", "what_changes": "the halogen X", "here": "Cl"}], "method": {"slab": "The slab was cut from the bulk crystal, with 5 atomic layers and a bare, relaxed back. The lowest 2 are held. For this record DFT relaxed all but the 24 held atoms of the slab's 62 (Ga₁₅In₁₅As₃₀HCl), in a periodic cell of 10.16 by 14.35 Å at 90° (1.46 nm²) that is 25 Å high. The cell's sides and the held atoms' places were set beforehand, with our DFT code, another plane-wave PAW code.", "dft": "Plane-wave PAW DFT in VASP 6.6.1, with a cutoff of 500 eV, a 2×2 mesh of k-points shifted from Γ by 0.5 and 0.5 of a step, Gaussian smearing of 0.01 eV and a dipole correction. Each gas is one molecule in a box, at the same cutoff. The PAW datasets are VASP's As_GW, As_d, Cl_h, Ga_d, H_GW and In_d, whose projectors are applied in real space on slabs. Of an element's two, the one with the d shell as valence is for its atoms in the bonds that the search named, those that leave, those bound to N, O or F before the step, and a gas's. Structures were converged on r²SCAN+rVV10's own forces, to 0.045 eV/Å unless a doubt says otherwise, by our optimiser, in which a learned potential only chooses the next point. Each energy is then a single point from a fresh start, with its total moment held at a whole number. Where a closed shell on a slab had orbitals that polarise easily, or a narrow gap, a start with opposed moments was tried too, and a triplet if that won, if the gap was narrow or, in r²SCAN+rVV10, if one atom had filled and empty levels close together. A molecule with a small gap was tried at other total moments. Other methods began from r²SCAN+rVV10's moments, and on a slab kept an open shell's total. The lowest state is given, and that search can miss a lower one. The values in HSE06-D3(BJ), rev-vdW-DF2 and RPBE are such single points on r²SCAN+rVV10's structures, and not those methods' own minima or saddles. RPBE has no dispersion term, so can put a state that dispersion binds, as it does a large adsorbed molecule, far too high. Short launches in RPBE start each run, seed its spins, and print the charges of r²SCAN+rVV10's orbitals, which they then hold still. Their energies and forces, of which VASP can warn, aren't used. HSE06's exact exchange is on VASP's coarser grid (PRECFOCK = Fast), which by an estimate puts about 1% of such cases off by 0.02 to 0.05 eV, or over 10% of a small value.", "search": "Paths were searched with the potential PET-MAD (PET-MAD-S 1.6, learned from r²SCAN without spin), with D3(BJ) added. From 4 choices of reacting atoms it relaxed 97 poses with the bonds half made, tried to climb from 6 of them to saddles, and drove the bonds from 10 other starts, and found 12 paths, repeats included. The choices were of these sorts: over two bonded atoms; over two atoms that aren't bonded. 3 of the lowest paths were then tried in DFT. The record gives one that runs downhill from the gas if there is one, and otherwise the lowest, preferring those without side reactions. Each saddle has a negative curvature in DFT, and was followed down on both sides. A lower path, or another reaction altogether, may exist. Any barrier between the gas and the path's start wasn't searched for in DFT. Beside those counts, a second search from 28 new starts, with another learned potential, offered DFT one further path.", "zero_point_terms": "They are harmonic, from the vibrations of 12 atoms at and around the reacting bonds, with all the others held. DFT's are from central differences of 0.03 Å, which soften the turning of an X–H, so that a free H₂'s or HF's reads up to about 200i cm⁻¹. "}, "known_errors": ["This sort of step hasn't been checked against measurements. Where 17 saddles from the same search were set against experiments, mostly for small molecules on silicon and metals, r²SCAN+rVV10's energy from the gas was off by 0.38 eV on average (70% of their mean size), and too low in 16. These checks, and any counts of repeated searches, are from calculations in our DFT code, another code. The quickest 26 of 28 steps that were searched afresh in both codes had the same sort of outcome, though in one a search found only a part of the path. Their r²SCAN+rVV10 barriers and other energies differed by a mean 0.018 eV (under 2%), and by at most 0.05 eV but for two reaction energies (0.13 and 0.28 eV), whose searches probably found different products. The other 2 weren't compared.", "In a random 44 steps with a whole barrier, a harder search from another seed moved that by a mean 0.04 eV (3%), and lowered no highest saddle by over 0.05 eV, but in two it found only a barrier 0.3 or 0.5 eV (5 or 48%) higher. Of eight with a partial or stray path, it lowered one by 1.05 eV (75% of those barriers' mean). Of 11 with no barrier, it gave a saddle in one. ", "Energies are electronic ones, extrapolated to no smearing, with no zero-point, thermal or entropy terms and no spin–orbit coupling. They hold for this slab and coverage, and the slab's size wasn't varied for this case.", "A surface that earlier steps prepared may not be in its lowest form. "], "doubts": ["The alloy is modelled as ordered, with alternate cube planes of In and Ga, so that the two alternate along the face's chains.", "Some of these results are doubtful; see the notes after them."], "reacting_bonds": {"mechanism_searched": "The molecule's Cl goes to In. Its H is drawn towards As, but may end elsewhere.", "site_and_mechanism": "over two atoms that aren't bonded", "bonds_to_form": ["In52–Cl63"], "bonds_to_break": ["Cl63–H64"], "pairs_that_the_search_drew_together": ["As59–H64"]}, "outcome": "One saddle was found on the path. The reacting atom loses a halogen on the way, so the path doesn't end in the named product.", "values": [{"quantity": "barrier, for a later part of the step, on a path to another product", "definition": "The energy of the saddle less that of the adsorbed complex. The path itself starts 0.21 eV above the latter, and no barrier between those two was calculated.", "eV": {"r²SCAN+rVV10": 0.22, "HSE06-D3(BJ)": 0.25, "rev-vdW-DF2": 0.2, "RPBE": 0.19}, "agreement": "The slab's 3 methods with dispersion span 0.05 eV, or 23% of r²SCAN+rVV10's value.", "zero_point_term_to_add_eV": {"r²SCAN+rVV10": -0.05}}, {"quantity": "saddle's energy from the gas, for a later part of the step, on a path to another product", "definition": "The energy of the saddle less that of the reactants apart. It's negative where the saddle lies below the gas's level.", "eV": {"r²SCAN+rVV10": -0.44, "HSE06-D3(BJ)": -0.42, "rev-vdW-DF2": -0.39, "RPBE": 0.1}, "agreement": "The slab's 3 methods with dispersion agree on the sign, and span 0.05 eV, or 11% of r²SCAN+rVV10's value. RPBE, without dispersion, has the opposite sign to r²SCAN+rVV10.", "zero_point_term_to_add_eV": {"r²SCAN+rVV10": -0.03}}, {"quantity": "reverse barrier, for a part of the step, with further reactions", "definition": "The energy of the saddle less that of the path's end. It isn't that of the equation as written, since other bonds have changed too (in the path's end, In52–Cl61 parted).", "eV": {"r²SCAN+rVV10": 0.62, "HSE06-D3(BJ)": 0.66, "rev-vdW-DF2": 0.55, "RPBE": 0.55}, "agreement": "The slab's 3 methods with dispersion span 0.11 eV, or 18% of r²SCAN+rVV10's value.", "zero_point_term_to_add_eV": {"r²SCAN+rVV10": -0.07}}, {"quantity": "adsorption energy", "definition": "The energy of the adsorbed complex less that of the reactants apart. It's negative where the gas binds, before it reacts. Only places near the reacting sites were searched.", "eV": {"r²SCAN+rVV10": -0.66, "HSE06-D3(BJ)": -0.67, "rev-vdW-DF2": -0.58, "RPBE": -0.09}, "agreement": "The slab's 3 methods with dispersion agree on the sign, and span 0.09 eV, or 14% of r²SCAN+rVV10's value. RPBE, without dispersion, has the same sign as r²SCAN+rVV10.", "zero_point_term_to_add_eV": {"r²SCAN+rVV10": 0.02}}, {"quantity": "reaction energy, with further reactions", "definition": "The energy of the path's end less that of the reactants apart. It's negative where the step releases energy. The product is the minimum in which this path ends, and may not be the lowest. It isn't that of the equation as written, since other bonds have changed too (in the path's end, In52–Cl61 parted).", "eV": {"r²SCAN+rVV10": -1.06, "HSE06-D3(BJ)": -1.08, "rev-vdW-DF2": -0.94, "RPBE": -0.45}, "agreement": "The slab's 3 methods with dispersion agree on the sign, and span 0.14 eV, or 13% of r²SCAN+rVV10's value. RPBE, without dispersion, has the same sign as r²SCAN+rVV10.", "zero_point_term_to_add_eV": {"r²SCAN+rVV10": 0.04}}], "states": {"about": "All of these are r²SCAN+rVV10's, unless a key names another method. An atom's number is its place in the cell, and a bonded neighbour is any atom within about 1.3 times the sum of the covalent radii, which at a saddle can be a mere contact. Energies count from the surface before the step, with any arriving gas far away. An imaginary wavenumber is from DFT's curvature along a direction that the optimiser's model gave, so its size is roughly a lower limit. Stiff vibrations are the harmonic ones above 1300 cm⁻¹, of the atoms around the reacting bonds alone. A slab's gap and edges are those of the whole thin slab at its k-points, surface states and underside included, so they aren't the material's own. Those points omit Γ, so they can overstate even the slab's gap, and serve only to compare states. Where a molecule has no bound empty level, its LUMO is a state of its box. The dipole is the whole cell's, and is positive where its positive end is on top. Bader's charges are from VASP's smooth valence density, in basins that critic2 found, and in tests lay up to 0.23 e from those of our DFT code (about 6% of Si's, and 10% of H's). ", "in_order": [{"state": "the surface before the step", "is": "a minimum", "stiff_vibrations_per_cm": [2215], "bonded_neighbours_Å": {"In52": "Cl61 2.38, As49 2.60, As37 2.62, As60 2.73", "As59": "Ga56 2.42, In54 2.60, In40 2.65"}, "bader_charges_e": {"In52": 1.01, "As59": -0.57}, "gap_eV": {"r²SCAN+rVV10": 1.65, "HSE06-D3(BJ)": 2.02}, "band_edges_from_the_vacuum_eV": {"r²SCAN+rVV10": {"highest_filled": -5.68, "lowest_empty": -4.03}, "HSE06-D3(BJ)": {"highest_filled": -5.84, "lowest_empty": -3.83}}, "dipole_e_Å": -0.23}, {"state": "the arriving gas", "is": "a molecule of HCl", "lengths_Å": {"Cl63–H64": 1.28}, "stiff_vibrations_per_cm": [2979], "bonded_neighbours_Å": {"Cl63": "H64 1.28", "H64": "Cl63 1.28"}, "bader_charges_e": {"Cl63": -0.3, "H64": 0.3}, "homo_lumo_gap_eV": {"r²SCAN+rVV10": 7.79, "HSE06-D3(BJ)": 8.3}}, {"state": "the adsorbed complex", "is": "a minimum off the path, the lowest that was found with the gas whole, which may lie at another site", "energy_eV": -0.66, "lengths_Å": {"Cl63–H64": 1.42, "Cl63–Ga57": 2.53, "H64–Cl61": 1.81}, "stiff_vibrations_per_cm": [1396, 2219], "bonded_neighbours_Å": {"Ga57": "As51 2.43, As48 2.43, As60 2.46, Cl63 2.53", "Cl61": "In52 2.52", "Cl63": "H64 1.42, Ga57 2.53", "H64": "Cl63 1.42"}, "bader_charges_e": {"Ga57": 0.8, "Cl61": -0.6, "Cl63": -0.47, "H64": 0.42, "sum over the atoms from the gas": -0.05}, "gap_eV": {"r²SCAN+rVV10": 1.67, "HSE06-D3(BJ)": 2.02}, "dipole_e_Å": -0.1, "other_bonds_since_the_reactants": "Ga57–Cl63 formed"}, {"state": "the path's start", "is": "a minimum", "energy_eV": -0.45, "lengths_Å": {"In52–Cl63": 2.83, "Cl63–H64": 1.36, "As59–H64": 2.21}, "other_bonds_since_the_reactants": "Ga55–Cl61 formed, and In52–Cl61 parted"}, {"state": "the saddle", "is": "a saddle", "energy_eV": -0.44, "lengths_Å": {"In52–Cl63": 2.73, "Cl63–H64": 1.48, "As59–H64": 1.94}, "angles_deg": {"H64–Cl63–In52": 111}, "stiff_vibrations_per_cm": [2224], "bonded_neighbours_Å": {"In52": "As49 2.58, As37 2.60, As60 2.68, Cl63 2.73", "As59": "H64 1.94, Ga56 2.46, In54 2.60, In40 2.66", "Cl63": "H64 1.48, In52 2.73", "H64": "Cl63 1.48, As59 1.94"}, "bader_charges_e": {"In52": 0.9, "As59": -0.69, "Cl63": -0.47, "H64": 0.28, "sum over the atoms from the gas": -0.19}, "gap_eV": {"r²SCAN+rVV10": 1.64, "HSE06-D3(BJ)": 2.02}, "dipole_e_Å": -0.24, "other_bonds_since_the_reactants": "Ga55–Cl61 formed, and In52–Cl61 parted"}, {"state": "the path's end", "is": "a minimum", "energy_eV": -1.06, "lengths_Å": {"In52–Cl63": 2.4, "Cl63–H64": 3.0, "As59–H64": 1.51}, "stiff_vibrations_per_cm": [2199, 2215], "bonded_neighbours_Å": {"In52": "Cl63 2.40, As49 2.58, As37 2.65, As60 2.73", "As59": "H64 1.51, Ga56 2.47, In54 2.64, In40 2.69", "Cl63": "In52 2.40", "H64": "As59 1.51"}, "bader_charges_e": {"In52": 1.01, "As59": -0.34, "Cl63": -0.64, "H64": -0.16, "sum over the atoms from the gas": -0.8}, "gap_eV": {"r²SCAN+rVV10": 1.63, "HSE06-D3(BJ)": 2.02}, "dipole_e_Å": -0.38, "other_bonds_since_the_reactants": "Ga55–Cl61 formed, and In52–Cl61 parted"}]}, "structures": {"about": "Positions in Å of the reacting groups and the atoms that hold them, with the vacuum along +z. The minima and saddles are r²SCAN+rVV10's. The slab is periodic in its plane, so two bonded atoms may be printed a cell apart.", "the path's start": "As37 -0.85 -1.25 12.47; In40 0.05 -3.70 12.65; As49 -0.70 2.64 14.88; In52 -0.03 0.20 14.45; In54 -3.11 -4.55 14.22; Ga56 0.44 -6.98 14.16; As59 -0.63 -4.91 14.91; As60 2.59 -0.37 14.55; Cl63 -0.65 -1.71 16.45; H64 -0.43 -2.92 15.86", "the saddle": "As37 -0.85 -1.24 12.47; In40 0.05 -3.69 12.61; As49 -0.71 2.60 14.89; In52 -0.05 0.13 14.53; In54 -3.15 -4.52 14.21; Ga56 0.47 -6.99 14.17; As59 -0.66 -4.92 14.86; As60 2.58 -0.35 14.55; Cl63 -0.54 -1.86 16.34; H64 -0.39 -3.19 15.72", "the path's end": "As37 -0.82 -1.17 12.53; In40 0.07 -3.61 12.59; As49 -0.70 2.63 14.87; In52 -0.15 0.11 14.74; In54 -3.31 -4.45 14.26; Ga56 0.52 -7.23 14.09; As59 -0.80 -5.20 14.58; As60 2.54 -0.31 14.58; Cl63 -0.75 -1.58 16.34; H64 -0.15 -4.45 15.72"}, "notes_on_the_results": {"doubts": ["By the path's end, In52–Cl61 parted too. The search didn't ask for that, and the energies include it.", "By the path's start Cl61 has already moved by over 1 Å, with Ga55–Cl61 formed, and In52–Cl61 parted. No saddle was located for that, and one may lie higher."]}, "run_times": ["search for the lowest product with the learned potential PET-MAD and D3(BJ), 2 runs (62 to 64 atoms): 112 to 139 s each on 16 vCPUs (AMD EPYC).", "r²SCAN+rVV10 relaxation in VASP, with the learned potential PET-MAD choosing the steps, 9 runs (60 to 64 atoms): 719 to 2,215 s each on 32 vCPUs (AMD EPYC, Intel Xeon).", "r²SCAN+rVV10 single point in VASP, after a rough start in RPBE, 12 runs (60 to 64 atoms): 1,035 to 1,951 s each on 32 vCPUs (AMD EPYC, Intel Xeon).", "r²SCAN+rVV10 relaxation of a molecule in VASP, with the learned potential PET-MAD choosing the steps (2 atoms): 57 s on 8 vCPUs (AMD EPYC).", "r²SCAN+rVV10 single point of a molecule in VASP, after a rough start in RPBE (2 atoms): 91 s on 8 vCPUs (AMD EPYC).", "relaxations with the learned potential PET-MAD and D3(BJ) (62 atoms): 76 s on 8 vCPUs (AMD EPYC).", "search for the step's paths with the learned potential PET-MAD and D3(BJ) (64 atoms): 1,142 s on 16 vCPUs (AMD EPYC).", "starts for a second search with the learned potential PET-MAD and D3(BJ) (64 atoms): 179 s on 8 vCPUs (AMD EPYC).", "searches for saddles and their ends with a learned potential, and not DFT (64 atoms): 38 s on one shared H100.", "single points on a second search's paths with the learned potential PET-MAD and D3(BJ) (64 atoms): 28 s on 4 vCPUs (AMD EPYC).", "r²SCAN+rVV10 search for saddles and their ends in VASP, with the learned potential PET-MAD choosing the steps (64 atoms): 13,410 s on 32 vCPUs (AMD EPYC).", "rev-vdW-DF2 single point of a molecule in VASP, after a rough start in RPBE (2 atoms): 48 s on 8 vCPUs (AMD EPYC).", "RPBE single point of a molecule in VASP, after a rough start in RPBE (2 atoms): 26 s on 8 vCPUs (AMD EPYC).", "HSE06-D3(BJ) single point of a molecule in VASP, after a rough start in RPBE (2 atoms): 37 s on 8 vCPUs (AMD EPYC).", "rev-vdW-DF2 single point in VASP, after a rough start in RPBE, 4 runs (62 to 64 atoms): 951 to 1,050 s each on 32 vCPUs (AMD EPYC).", "RPBE single point in VASP, after a rough start in RPBE, 4 runs (62 to 64 atoms): 667 to 1,048 s each on 32 vCPUs (AMD EPYC, Intel Xeon).", "HSE06-D3(BJ) single point in VASP, after a rough start in RPBE, 4 runs (62 to 64 atoms): 5,859 to 8,600 s each on 32 vCPUs (AMD EPYC, Intel Xeon).", "r²SCAN+rVV10 force constants by finite differences in VASP, 4 runs (62 to 64 atoms): 9,961 to 15,654 s each on 32 vCPUs (AMD EPYC).", "r²SCAN+rVV10 force constants by finite differences in VASP (2 atoms): 359 s on 8 vCPUs (AMD EPYC)."]}